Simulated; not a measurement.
{"material": "amorphous Si₈₉Ca₁₁ oxide", "nominal_atomic_percent": {"Ca": 3.81, "O": 65.4, "Si": 30.8}, "how_its_cells_were_made": "The learned potential PET-MAD-S 1.6 cooled 6 melts of about 101 atoms (starting temperature 4100 to 4500 K) at 91 to 98 K/ps, with its pressure corrected to DFT's, to 45% of their starting temperature, and then to 300 K in a few ps. VASP, in r²SCAN+rVV10 without spin, then relaxed each glass's atoms and volume at 0 K. Springs kept the hot anions from pairing. So fast a quench leaves more disorder than a real glass has, and the composition may really crystallise or unmix.", "cell": "Number 6 of 6. One cell's values scatter about the glass's.", "atoms_in_the_cell": {"Ca": 4, "O": 66, "Si": 31}, "structure": {"method": "A learned potential's quench, last relaxed in r²SCAN+rVV10 by our DFT code.", "cubic_cell_side_angstrom": 11.492, "positions_angstrom": {"Ca": [[4.45, 3.76, 6.97], [10.6, 10.08, 5.44], [3.79, 6.09, 1.25], [5.17, 0.42, 7.07]], "O": [[2.52, 0.12, 0.7], [1.95, 11.26, 3.26], [5.68, 0.47, 2.09], [0.22, 5.48, 7.56], [3.19, 9.06, 5.2], [8.26, 7.87, 2.34], [10.14, 3.54, 4.04], [9.89, 2.5, 8.47], [5.18, 7.03, 5.95], [9.47, 9.9, 0.85], [3.86, 1.84, 8.14], [8.51, 6.56, 7.63], [10.81, 7.81, 2.01], [7.6, 3.12, 4.25], [10.82, 0.7, 6.78], [10.85, 4.52, 9.87], [1.25, 1.91, 8.02], [1.54, 0.66, 5.62], [1.22, 4.03, 3.49], [6.93, 2.41, 0.75], [10.69, 7.72, 6.62], [10.58, 7.09, 9.21], [8.54, 1.7, 6.31], [2.96, 2.19, 3.93], [3.5, 6.77, 3.98], [4.36, 2.01, 0.38], [8.53, 10.32, 5.79], [1.19, 8.17, 3.74], [11.48, 0.19, 1.56], [6.34, 9.63, 1.05], [0.43, 3.05, 5.82], [3.71, 4.32, 2.43], [4.83, 4.64, 5.05], [5.18, 9.51, 10.21], [1.55, 6.14, 9.69], [6.15, 5.38, 7.86], [1.32, 9.43, 1.47], [9.26, 2.73, 11.02], [4.07, 10.09, 7.79], [3.98, 0.02, 4.97], [6.62, 10.31, 8.13], [8.77, 3.69, 1.92], [5.71, 7.9, 8.35], [8.28, 4.43, 9.19], [8.85, 0.14, 8.51], [1.78, 6.81, 1.47], [2.68, 4.0, 8.74], [8.46, 5.62, 3.72], [9.13, 9.07, 8.21], [6.17, 0.29, 11.01], [3.71, 6.12, 8.0], [6.03, 6.6, 3.44], [1.99, 2.53, 1.5], [4.72, 9.73, 3.16], [7.82, 9.88, 10.31], [7.25, 10.29, 3.44], [7.75, 8.03, 4.82], [1.72, 7.1, 6.03], [9.02, 0.99, 1.58], [3.97, 5.55, 10.62], [11.32, 5.58, 5.04], [6.07, 2.37, 6.39], [9.96, 10.13, 3.12], [8.06, 4.22, 6.54], [5.85, 9.84, 5.53], [2.21, 1.99, 10.39]], "Si": [[2.61, 0.71, 4.39], [0.08, 5.79, 9.16], [2.42, 7.73, 4.7], [9.69, 7.6, 7.96], [0.96, 7.96, 2.1], [5.24, 9.43, 8.58], [7.76, 5.14, 7.83], [7.39, 9.64, 4.95], [2.56, 2.37, 8.87], [7.61, 6.99, 3.57], [7.47, 2.85, 5.85], [1.46, 10.99, 1.73], [8.71, 4.03, 3.49], [8.12, 10.21, 8.75], [8.53, 2.44, 0.94], [5.76, 1.32, 0.7], [9.45, 1.26, 7.54], [2.55, 3.36, 2.82], [3.02, 5.48, 9.39], [4.43, 9.95, 4.74], [9.57, 3.54, 9.66], [5.16, 6.66, 7.52], [4.9, 6.12, 4.59], [0.66, 1.64, 6.57], [6.0, 10.41, 2.42], [2.77, 1.7, 0.37], [0.06, 4.04, 4.58], [0.27, 6.47, 6.29], [6.39, 10.18, 11.03], [9.56, 8.8, 2.08], [9.97, 11.18, 1.75]]}}, "density": {"method": "The volume that VASP's r²SCAN+rVV10 gave after the learned potential's quench.", "known_error": "It was 4% from the measured density (root mean square) in 45 oxide glasses and dense films.", "g_per_cm3": 2.28}, "thermal_conductivity": {"method": "Calculated by the harmonic theory of Allen and Feldman, in r²SCAN+rVV10 without spin, by our plane-wave PAW DFT code. That relaxed the cell's atoms again at its volume, to 0.003 eV/Å, and found its force constants by perturbation theory, at 500 eV and Γ. They were interpolated to 4×4×4 wavevectors, with the long-ranged forces of the Born charges. A mode's diffusivity sums its couplings to the others by the heat flux, and we gave that sum's delta function a Gaussian's standard deviation of 1.4 meV, which is four spacings of the lower half of the modes. The modes have Bose–Einstein statistics, and the structure is frozen at every temperature. Anharmonicity, the long free paths of sound waves, any electrons' heat and a film's interfaces are left out.", "known_error": "It usually reads low, and it failed its check on films. For about 55 bulk oxide glasses at room temperature, it gave a median 0.8 of the measured value, and 0.65 to 1.1 for eight in ten. About a quarter of those were measured as diffusivities, which we multiplied by our own heat capacities. For 19 oxide and nitride films the median was 0.8 too, but that range was 0.5 to 1.6, and it predicted the changes between one laboratory's films no better than assuming none. In–Zn and In–Ga–Zn oxides read 0.45 to 0.75, and no oxide of Hf or Zr could be checked. Other temperatures are nearly unchecked, and the cold values can be much lower still, as Si₃N₄'s was at 100 K.", "at_300_k_w_per_m_k": 0.865, "along_x_y_and_z_at_300_k_w_per_m_k": [0.876, 0.883, 0.836], "by_temperature_w_per_m_k": {"100 K": 0.443, "150 K": 0.609, "200 K": 0.722, "250 K": 0.804, "300 K": 0.865, "400 K": 0.949, "500 K": 1.0, "600 K": 1.04}}, "dielectric_response": {"method": "Perturbation theory in r²SCAN+rVV10 by our DFT code, on a shifted 2×2×2 mesh, with the ions' part from the harmonic modes at Γ. One soft mode can dominate that part in a cell.", "known_error": "These weren't themselves checked against measurements. In 356 oxide cells both constants were a median 2% above those of a method in VASP, whose static constant erred by about 25% against measured oxides. That one was 1.6 to 1.8 times too high for five of nine films with much La or Zr, and only 0.4 to 0.6 of the four highest measured constants, those of Nb₂O₅, SrTa₂O₆, LaLuO₃ and a bismuth borate.", "electronic_dielectric_constant": 2.21, "static_dielectric_constant": 4.54, "mean_born_charges_e": {"Ca": 2.29, "O": -1.62, "Si": 3.16}}, "run_times": ["r²SCAN+rVV10 relaxation, perturbation theory with a field and Allen–Feldman sums in our DFT code (101 atoms): 496 s on 16 vCPUs (AMD EPYC)."]}